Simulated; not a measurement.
{"film": "amorphous In–Zn oxide (In:Zn = 1:2)", "defect": "one added H", "method": "Plane-wave PAW DFT in VASP 6.6.1, with the potentials In_d, Ga_d_GW, Zn, O and H, at 450 eV, in a periodic amorphous cell of about 72 metal atoms, made self-consistent at the one k-point (¼, ¼, ¼). Each run begins with a rough one in PBEsol, which in a charged cell gives a BRMIX warning, as it starts from neutral atoms. Every run is a single point at a structure that r²SCAN relaxed in our DFT code, in a cell that a learned potential had quenched. A defect's structure is a minimum from a search about one site. It needn't be the lowest there, nor its charge the stable one. The cell has one defect for about 100 O, and a uniform background cancels any charge. Its O are matched to the perfect film's by the least movement, which also names any vacant site, and a distance from the defect is from the nearest of that site and its H. r²SCAN and LAK are meta-GGAs, and HSE06 is a screened hybrid. A shift is a core electron's binding energy, as XPS sees it, less its element's mean in the perfect cell. An initial-state shift has no hole, and is that of the depth of r²SCAN's 1s level, for the metals too. A shift with the hole comes from the cost in total energy of taking an electron from one atom's O 1s, In 3d, Ga 2p or Zn 2p shell and out of the cell, while the valence electrons relax, without spin, and the atoms and the other core electrons are held. That cost less the 1s level's depth is set against its mean over eight O, or two atoms of that metal, drawn at random from the perfect cell, and the difference is added to the initial-state shift. A defect's cell is aligned with the perfect one on the levels of the half of the atoms that lie furthest from the defect. The atoms described are any hydroxyl's O, the nearest metal to any H on metal and, where electrons are trapped, the nearby metal or pair of metals whose spheres gain most s electrons in r²SCAN. Beside an H, those must also match the metals that hold the electrons in our DFT code. If that leaves no O or no metal, the most changed one is added, which is that within 4 Å whose 1s level the defect moves most, up or down. In, Ga and Zn count as bonded to O within 2.65, 2.35 and 2.5 Å, and to H within 2.45, 2.2 and 2.25, and H to O within 1.3.", "film's_making": "The film is modelled by 7 cubic, periodic and stoichiometric cells of 156 atoms, with no surface and no hydrogen of their own. A learned potential cooled each from a melt, at 10 K/ps from 1,900 to 700 K, at no pressure. 1 more of this film's cells was dropped for beginning to crystallise. r²SCAN relaxed the cells to zero pressure, though a cube keeps a shear stress of about 1 GPa, and aged them: it put a vacancy (neutral, and +2) or a proton at each O, or a hydride beside each metal atom, relaxed, undid that and relaxed again, and kept any form that was over 0.04 eV lower with no O–O or metal–metal bond. A wider search can still find lower ones. A sputtered or ALD film isn't made so, and its structure may differ.", "known_errors": "An initial-state shift can have the wrong sign beside a defect: in our first 450 or so defects, r²SCAN's hole added 0.4 to 1.0 eV at a hydroxyl, and took 0.3 to 1.0 eV from a metal with trapped electrons, 0.2 ± 0.1 from a hydride's metal and 0.1 ± 0.2 from an O beside a vacancy. Beside a charged defect that was alone, with no free carriers, the shifts would be roughly 0.2 eV higher for each positive charge and lower for each negative one, which can be 100% of them, and that isn't added. The few drawn atoms leave the zero of the shifts with a hole unsure by about 0.04 eV, or 8% of a shift of 0.5 eV. In five defects' cells, a cutoff of 600 eV or four k-points moved r²SCAN's shifts by at most 0.01 eV, or 2% of their mean size. Between gases, such shifts were within about 5% of those of PySCF with all electrons, though each metal had only two or three gases. No larger cell was tried, and no second code has repeated a film.", "lab_check": "Against hydroxyls' measured O 1s shifts in eight crystalline hydroxides and oxyhydroxides, r²SCAN's were 14% (0.16 eV) off on average, mostly too small, which passes our bar of 25%. LAK's and HSE06's were 12% off. In amorphous InGaZnO₄, ZnGa₂O₄ and ZnAl₂O₄, seven separations of O 1s from a metal's line, less the same in that metal's own oxide, were 92% (0.23 eV) off in r²SCAN, which misses that bar, though the sources themselves scatter by 0.1 to 0.3 eV. The shifts of metal–metal bonds in GaSe and InSe had the right sign and were 33% too small, but are too few for a test. No shift at a vacancy or a hydride was checked.", "series": "XPS shifts: added H atoms in amorphous In–Zn oxide (In:Zn = 1:2)", "cell": {"name": "cell 7, site 140", "atoms_with_no_defect": "In24 Zn48 O84", "side_Å": 12.44, "film's_density_g/cm³": 6.17}, "charge": "−1", "hydrogen_is": "a hydroxyl", "atoms_within_4_Å_of_the_defect_or_described_below,_by_their_numbers_in_this_cell,_xyz_in_Å": "H 156: 0.00 0.00 0.00; O 104: -0.54 0.48 -0.65; O 132: 1.08 0.31 2.10; Zn 44: -2.07 1.36 0.34; O 99: 1.29 -2.19 0.00; Zn 39: 0.33 1.53 -2.07; Zn 43: -2.10 -0.77 -1.44; O 112: -2.62 -0.56 0.49; Zn 66: 1.37 -1.58 1.81; Zn 58: 2.17 -1.26 -1.45; In 2: 2.46 1.38 0.81; O 134: 1.37 0.00 -2.72; O 140: -0.43 -2.38 2.04; In 21: -0.63 -3.10 -0.03; Zn 60: -1.92 -1.16 2.26; O 97: -0.96 -2.20 -2.11; O 77: 3.32 -0.20 -0.27; O 82: -1.38 2.67 1.56; In 8: 0.43 3.39 0.23; In 20: -0.29 1.62 3.11; O 137: -1.57 1.91 -2.61; Zn 71: 0.04 -1.04 -3.69; O 119: 1.21 3.28 -1.95", "about_this_form": ["In r²SCAN this form's highest filled level lies over the conduction edge or within 0.3 eV of it, so in a larger cell the band may take its electrons.", "Its H is bonded as at charge +1, and metals nearby trap the two further electrons. Except in Ga-rich films with no In, such forms nearly always lie over their site's form at +1 in HSE06, even with the Fermi level at the conduction edge.", "The film doesn't go back once this defect is undone, so its changes include a lasting rearrangement."], "atoms": [{"line": "O 1s of atom 104", "is": "a hydroxyl's O", "neighbours_(and_how_many_O_each_metal_has)": "Zn at 1.97 Å (4 O), Zn at 2.02 Å (4 O), Zn at 2.14 Å (4 O); H at 0.969 Å", "from_the_defect_Å": 0.97, "in_the_perfect_film": "Zn at 1.89 Å (4 O), Zn at 1.99 Å (5 O), In at 2.11 Å (5 O), In at 2.13 Å (5 O)", "moved_from_there_Å": 1.88, "initial-state_shift_in_r²SCAN_eV": 0.95, "of_which_the_change_from_the_perfect_film_eV": 0.57, "shift_with_the_hole_eV": {"r²SCAN": 1.72, "LAK": 1.84, "HSE06": 1.71}}, {"line": "In 3d of atom 8", "is": "a metal with a share of the trapped electrons", "neighbours": "O at 2.08, 2.08, 2.32 and 2.36 Å; nearest metal In at 2.91 Å", "from_the_defect_Å": 3.43, "in_the_perfect_film": "O at 2.02, 2.05, 2.11, 2.12 and 2.27 Å; nearest metal Zn at 3.04 Å", "moved_from_there_Å": 0.26, "s_electrons_gained_in_r²SCAN": 0.14, "initial-state_shift_in_r²SCAN_eV": 0.18, "of_which_the_change_from_the_perfect_film_eV": 0.51, "shift_with_the_hole_eV": {"r²SCAN": -0.39, "LAK": -0.46, "HSE06": -0.5}}, {"line": "In 3d of atom 2", "is": "a metal with a share of the trapped electrons", "neighbours": "O at 2.10, 2.13, 2.17 and 2.18 Å; nearest metal In at 2.91 Å", "from_the_defect_Å": 2.94, "in_the_perfect_film": "O at 2.09, 2.09, 2.12, 2.13 and 2.26 Å; nearest metal Zn at 2.98 Å", "moved_from_there_Å": 0.35, "s_electrons_gained_in_r²SCAN": 0.07, "initial-state_shift_in_r²SCAN_eV": 0.09, "of_which_the_change_from_the_perfect_film_eV": -0.07, "shift_with_the_hole_eV": {"r²SCAN": -0.36, "LAK": -0.47, "HSE06": -0.47}}], "other_atoms_within_4_Å": {"columns": "the atom (and its neighbours), its distance from the defect in Å, its initial-state shift in r²SCAN, and the change in that from the perfect film, in eV", "rows": ["O 132 (In2Zn2, was In2Zn3) 2.38 0.14 -0.22", "Zn 44 (4 O) 2.50 0.65 0.11", "O 99 (InZn3) 2.54 -0.34 -0.10", "Zn 39 (4 O, was 5 O) 2.59 0.31 0.33", "Zn 43 (4 O) 2.65 0.81 0.37", "O 112 (Zn4, was InZn3) 2.72 0.00 -0.41", "Zn 66 (4 O) 2.77 -0.19 -0.46", "Zn 58 (4 O) 2.89 -0.17 0.10", "O 134 (Zn4) 3.04 0.23 0.05", "O 140 (In2Zn2) 3.16 -0.41 0.06", "In 21 (5 O, was 6 O) 3.16 0.12 0.24", "Zn 60 (4 O) 3.18 -0.46 -0.47", "O 97 (In2Zn2, was In2Zn) 3.20 0.51 0.49", "O 77 (In2Zn) 3.33 -0.41 -0.25", "O 82 (In2Zn2, was In2Zn) 3.38 0.69 0.78", "In 20 (5 O) 3.52 0.32 -0.03", "O 137 (In2Zn2, was InZn3) 3.59 0.13 -0.33", "Zn 71 (4 O) 3.83 0.34 0.28", "O 119 (In2Zn2) 4.00 0.05 0.14"]}, "initial-state_shifts_in_r²SCAN_of_the_cell's_83_O_other_than_a_hydroxyl's": {"mean_change_from_the_perfect_film_of_the_10_within_4_Å_eV": 0.02, "greatest_eV": {"here": 0.69, "at_the_same_sites_in_the_perfect_film": 0.58}, "number_over_+0.8_eV": {"here": 0, "at_the_same_sites_in_the_perfect_film": 0}}, "rough_addition_to_the_shifts_beside_the_defect_if_it_were_alone,_with_no_background_or_free_carriers,_as_a_point_charge_in_the_film's_calculated_static_permittivity_eV": -0.19, "mean_seconds_for_one_hole_on_16_vCPUs,_with_the_last_two_starting_from_r²SCAN's_orbitals": {"the start in PBEsol": 182, "r²SCAN": 416, "LAK": 397, "HSE06": 2017}, "run_times": ["r²SCAN ground state, with core levels and field gradients, in VASP, 2 runs (156 to 157 atoms): 575 to 590 s each on 16 vCPUs (AMD EPYC).", "single points with a core hole in r²SCAN, then LAK, then HSE06, in VASP, 3 runs (157 atoms): 1,955 to 3,908 s each on 16 vCPUs (AMD EPYC, Intel Xeon).", "LAK ground state, with core levels and field gradients, in VASP (157 atoms): 1,232 s on 16 vCPUs (Intel Xeon).", "HSE06 ground state, with core levels and field gradients, in VASP (157 atoms): 2,503 s on 16 vCPUs (Intel Xeon)."]}